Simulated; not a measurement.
{"formula": "Rb2K3LiI6", "space_group": "C2/m", "property": "electric field gradients and quadrupole couplings", "method": {"name": "r²SCAN+rVV10", "program": "dft", "known_error": "In our tests on 74 crystals, 83 quadrupole couplings of various elements lay typically 10% from the measured ones, and within 25% four times in five, though small ones can be far off."}, "notes": ["The gradients are for atoms at rest. Vzz is the tensor's principal value of largest size. A coupling is the size of eQVzz/h, for the isotope's tabulated quadrupole moment Q (Stone, IAEA, INDC(NDS)-0833, 2021). A site's number counts its element's sites in the structure's order.", "Spin–orbit coupling is left out, which can move the gradients at and beside I. In our tests it moved some heavy elements' by next to nothing, and Bi's in Bi₂Se₃ by over half.", "The remaining notes are on the crystal's structure and ground state.", "The gap of a halide in r²SCAN+rVV10 is typically 25 to 35% too narrow, by our tests.", "With spin–orbit coupling a gap in r²SCAN+rVV10 is usually too narrow, so it needn't be nearer the real one than the gap without."], "values": {"sites": {"Rb": {"Vzz_1e21_V_per_m2": 1.06, "asymmetry": 0.24, "isotope": "87Rb", "quadrupole_coupling_size_MHz": 3.43, "highest_NQR_line_MHz": 1.73}, "K1": {"Vzz_1e21_V_per_m2": 1.52, "asymmetry": 0.59, "isotope": "39K", "quadrupole_coupling_size_MHz": 2.22, "highest_NQR_line_MHz": 1.17}, "K2": {"Vzz_1e21_V_per_m2": -0.61, "asymmetry": 0.64, "isotope": "39K", "quadrupole_coupling_size_MHz": 0.889, "highest_NQR_line_MHz": 0.474}, "Li": {"Vzz_1e21_V_per_m2": -0.025, "asymmetry": 0.27, "isotope": "7Li", "quadrupole_coupling_size_MHz": 0.024, "highest_NQR_line_MHz": 0.012}, "I1": {"Vzz_1e21_V_per_m2": 6.91, "asymmetry": 0.55, "Vzz_axis": "towards a neighbouring Li", "isotope": "127I", "quadrupole_coupling_size_MHz": 115, "highest_NQR_line_MHz": 32.7}, "I2": {"Vzz_1e21_V_per_m2": 6.0, "asymmetry": 0.43, "Vzz_axis": "along its bonds to K and Li", "isotope": "127I", "quadrupole_coupling_size_MHz": 99.8, "highest_NQR_line_MHz": 29.0}}}, "structure": {"cell": {"a": 8.588, "b": 14.834, "c": 8.453, "beta": 109.81}, "sites": [["Rb", "4g", 0, 0.1648, 0], ["K", "2c", 0, 0, 0.5], ["K", "4h", 0, 0.3257, 0.5], ["Li", "2b", 0, 0.5, 0], ["I", "4i", 0.284, 0, 0.2408], ["I", "8j", 0.2337, 0.347, 0.2437]], "relaxed_in": "r²SCAN+rVV10", "starting_structure": "a calculated one from the Alexandria database"}, "ground_state": {"method": "r²SCAN+rVV10", "program": "dft", "energy_above_hull_meV_per_atom": 42, "magnetic_order": "none"}, "notes_on_the_results": {"notes": ["By Löwdin's projections, I1's p orbital along the axis of Vzz holds 1.90 electrons, and the two across it 1.92 each on average; I2's p orbital along the axis of Vzz holds 1.90 electrons, and the two across it 1.92 each on average. These counts move charge from anions to cations, so they compare only between sites with like neighbours, and to about 0.03 electron. In our tests an imbalance of under 0.2 electron followed the gradient poorly."]}, "run_times": {"this_property": ["r²SCAN+rVV10 single point with electric field gradients (12 atoms, 100 k-points): 14 s on 16 vCPUs (Intel Xeon).", "r²SCAN+rVV10 single point (12 atoms, 100 k-points): 39 s on 16 vCPUs (Intel Xeon).", "Together these used 14 vCPU-minutes."]}}